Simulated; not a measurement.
{"series": "CH3* → CH2* + H* on δ-Ni₂Si(100)", "what_changes": "the layer that covers the face", "about": "These values are gathered from the members' own records, and the series may have further members that aren't given here. A pair of members is compared in the methods that have both. The methods disagree on it if two put it in opposite orders, each by more than any stated margin, and it's otherwise too close to tell if one is within that margin. Signs are counted likewise. A percentage is null where the mean size is within the margin. Agreement between methods doesn't show that they're right.", "quantities": [{"quantity": "the top above the reactants, in eV", "methods_and_checks": ["Plane-wave PAW DFT. rev-vdW-DF2 made the structures and vibrations, from starts that learned potentials proposed, and r²SCAN+rVV10, optB88-vdW and RPBE are single points on those structures. optB88-vdW is close kin to rev-vdW-DF2, so their agreement shows little. RPBE has no dispersion, so it binds large fragments too weakly, to the slab and to each other. A star marks what is adsorbed. Energies are electronic, with no zero-point energy unless they say so. PET-MAD ran with D3 dispersion. A covered cell keeps its whole layer, and no barrier to getting through that is counted. Against 15 barriers of small molecules on Ru, Rh, Ir and NiAl, derived from measurements (three are those of functionals that match molecular beams, one of them RPBE), the mean absolute error was 0.41 eV (46% of the mean size) in rev-vdW-DF2, 0.50 (55%) in r²SCAN+rVV10, 0.35 (39%) in optB88-vdW and 0.16 (18%) in RPBE. On average rev-vdW-DF2 put the 7 from the gas 0.56 eV (77%) too low, the 5 splittings on the surface 0.29 eV (31%) too low and the 3 recombinations 0.28 eV (22%) too high. In rev-vdW-DF2, 29 differences between them of over 0.2 eV (0.87 on average) were 58% off, and 86% had the right sign. So rev-vdW-DF2 missed our pass mark (0.2 eV and 25%, with differences under 50% off and 85% right in sign). RPBE met it. Trends between faces are barely tested. No measured case had a halogen, a precursor or a large ligand, or was on Mo or a silicide. That check is of clean faces. Among spectators only two values were checked, water's binding among O on Ru and CO's barrier to burning among O on Rh (with 0.44 of a layer, against the measured 0.5), and the mean absolute error was 0.18 eV (20% of the mean size) in rev-vdW-DF2, 0.33 (37%) in r²SCAN+rVV10, 0.18 (21%) in optB88-vdW and 0.27 (30%) in RPBE. These are too few for a pass."], "members": [{"member": "none", "rev-vdW-DF2": 0.73, "r²SCAN+rVV10": 0.77, "optB88-vdW": 0.74, "RPBE": 0.78}, {"member": "CH3*, 8 in the cell, or 7.6 a nm²", "note": "Its own record lists doubts. ", "rev-vdW-DF2": 0.6, "r²SCAN+rVV10": 0.62, "optB88-vdW": 0.66, "RPBE": 0.63}], "agreement": {"margin": 0.05, "all methods but RPBE": {"on_each_member's_sign": {"agree": 2, "disagree": 0}, "on_each_pair's_order": {"agree": 1, "disagree": 0}}, "all methods": {"on_each_member's_sign": {"agree": 2, "disagree": 0}, "on_each_pair's_order": {"agree": 1, "disagree": 0}}, "r²SCAN+rVV10 against rev-vdW-DF2": {"on_each_member's_sign": {"agree": 2, "disagree": 0}, "on_each_pair's_order": {"agree": 1, "disagree": 0}, "mean_difference": 0.03, "mean_absolute_difference_as_percent_of_the_mean_size": 4.5, "mean_absolute_difference_in_changes_between_members_as_percent_of_their_mean_size": 15.4}, "optB88-vdW against rev-vdW-DF2": {"on_each_member's_sign": {"agree": 2, "disagree": 0}, "on_each_pair's_order": {"agree": 1, "disagree": 0}, "mean_difference": 0.035, "mean_absolute_difference_as_percent_of_the_mean_size": 5.3, "mean_absolute_difference_in_changes_between_members_as_percent_of_their_mean_size": 38.5}, "RPBE against rev-vdW-DF2": {"on_each_member's_sign": {"agree": 2, "disagree": 0}, "on_each_pair's_order": {"agree": 1, "disagree": 0}, "mean_difference": 0.04, "mean_absolute_difference_as_percent_of_the_mean_size": 6.0, "mean_absolute_difference_in_changes_between_members_as_percent_of_their_mean_size": 15.4}}}]}